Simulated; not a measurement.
{"formula": "CdIn2Cl4", "space_group": "Pbam", "property": "band gap under pressure", "method": {"name": "r²SCAN+rVV10, from cells of slightly less and more volume with the shape and atoms relaxed, at 0 K", "program": "dft", "known_error": "In our tests of r²SCAN on nine mostly stiff crystals without moments, the gap's dE/d ln V was on average 1.0 eV from the measured one and its dE/dP 7 meV per GPa, though a soft crystal's error per GPa can be many times that."}, "notes": ["The remaining notes are on the crystal's structure and ground state.", "The gap of a halide in r²SCAN+rVV10 is typically 25 to 35% too narrow, by our tests."], "structure": {"cell": {"a": 8.557, "b": 11.521, "c": 3.92}, "sites": [["Cd", "2a", 0, 0, 0], ["In", "4h", 0.0739, 0.3289, 0.5], ["Cl", "4g", 0.1454, 0.8029, 0], ["Cl", "4h", 0.1778, 0.0817, 0.5]], "relaxed_in": "r²SCAN+rVV10", "starting_structure": "a calculated one from the Alexandria database"}, "values": {"gap_slope_with_pressure_meV_per_GPa": -342, "gap_slope_with_log_volume_eV": 6.54, "least_direct_gap_slope_with_log_volume_eV": 6.54, "hydrostatic_bulk_modulus_GPa": 19.1}, "ground_state": {"method": "r²SCAN+rVV10", "program": "dft", "energy_above_hull_meV_per_atom": 10, "band_gap_eV": 1.78, "magnetic_order": "none"}, "notes_on_the_results": {"notes": ["With 2% less and more volume (steps of 0.02 in ln V), and the shape and atoms relaxed, the pressure changes by +0.41 and −0.36 GPa, which is a bulk modulus of 19.1 GPa. Each 1% of volume changes a by 0.34%, b by 0.36% and c by 0.31%.", "The r²SCAN+rVV10 gap changes by −135 meV when squeezed and by +126 meV when stretched, so dE/d ln V is 6.54 eV and dE/dP is −342.0 meV per GPa.", "The gap stays direct, so the least direct gap has nearly the same slope."]}, "run_times": {"this_property": ["r²SCAN+rVV10 relaxation in a fixed cell, 8 runs (14 atoms, 120 k-points): from 10 s (4 steps) to 45 s (5 steps) on 16 vCPUs, summing to 2.5 min.", "r²SCAN+rVV10 single point with band energies, 3 runs (14 atoms, 24 k-points): from 4 s (bands at 40 k-points) to 11 s (bands at 27 k-points) on 16 vCPUs, summing to 24 s.", "Together these used 47 vCPU-minutes."]}}